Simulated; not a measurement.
{"formula": "AgCu2AsS4", "space_group": "I-42m", "property": "point defect", "of": {"defect": "Mg on Cu's site"}, "method": {"name": "DD-RSH-CAM supercell at one k-point, with the atoms held where r²SCAN left them after a search in PBEsol, and corrected for its size", "program": "VASP 6.6.1, with our DFT code for the band gap and the permittivities, and pydefect 0.10.1 for the correction", "known_error": "Seventeen donors' levels were 0.19 eV from measured ones on average, but the six deeper than 0.1 eV were 0.4 off and the worst 1.7."}, "notes": ["Those differ slightly, which adds to the error of any difference between the runs, and can by itself fail a check.", "Charges from +1 to −1 were calculated, in a supercell of 48 atoms whose images lie 10.1 Å apart. There, at one mean-value k-point, away from Γ, VASP relaxed eight defect structures with PBEsol, and then, with r²SCAN, the best at each charge that the defect held. A relaxation stops, often at its first step in the second functional, once it is predicted to gain under 4 meV more in the first or 8 meV in the second, and that gain is counted. One that runs out of steps may have up to 50 meV left. The size correction (after Kumagai and Oba) uses a static permittivity of 12.1 to 13.4 by axis, from our DFT code's perturbation theory with r²SCAN. That functional gives this crystal a direct gap of only 0.41 eV, so the permittivity is a rough one, from a coarse k-mesh that avoids the points of high symmetry.", "Only the nearest neighbours are listed, so longer bonds may be left out.", "A shallow level's depth isn't the hybrid's own, since the model takes its mass and permittivity from the study in r²SCAN.", "The remaining notes are on the crystal's structure and ground state.", "r²SCAN puts Cu's and Ag's filled d levels too high, so such a compound's gap is typically 0.6 to 1.1 eV too narrow, and can close."], "caution": "Some of these results are doubtful; see the notes after them.", "structure": {"cell": {"a": 5.53, "c": 10.172}, "sites": [["Ag", "2a", 0, 0, 0], ["Cu", "4d", 0, 0.5, 0.25], ["As", "2b", 0, 0, 0.5], ["S", "8i", 0.2265, 0.2265, 0.3661]], "relaxed_in": "r²SCAN", "starting_structure": "a calculated one from the Alexandria database"}, "values": {"host_band_gap_eV": 1.49, "stable_charges": [1, 0], "transition_levels": [{"charges": "+1/0", "above_valence_band_eV": 1.47, "below_conduction_band_eV": 0.01, "kind": "shallow donor"}]}, "ground_state": {"method": "r²SCAN", "program": "our DFT code", "energy_above_hull_meV_per_atom": 21, "magnetic_order": "none"}, "notes_on_the_results": {"notes": ["VASP then ran DD-RSH-CAM on three of the defect's structures and on the perfect cell, with the atoms held. Those are the states that were stable in r²SCAN or might become so, and the hybrid hasn't tested any other charge. The valence-band top is the perfect cell's highest level, moved by r²SCAN's step from its k-point to the true top, and the gap of 1.5 eV is DD-RSH-CAM's by our DFT code. DD-RSH-CAM's share of exact exchange falls from 100% at short range to 8% at long range, which is the inverse of the crystal's electronic permittivity, and is half way between at 0.4 Å. In our tests DD-RSH-CAM gives Cu₂O its measured gap, but makes those of CuCl, CuBr and CuI 0.5 to 0.8 eV too wide.", "As the Fermi level rises through the gap, the defect's charge goes from +1 to 0. (+1/0) is shallow: no deeper state of its electron was found, and a hydrogen-like model with a calculated band mass of 0.16 free-electron masses binds it by roughly 0.014 eV. No negative state was found to be stable in the gap (though the crossing (+1/−1) lies only 0.45 eV inside the conduction band).", "Counting from the valence-band top, the study from r²SCAN's energies, in HSE06's gap of 1.2 eV, has (+1/0) shallow, about 0.014 eV from the conduction-band bottom by a hydrogen-like model.", "At a charge of +1, it has 4 S at 2.43 Å, where Cu had 4 S at 2.29 Å.", "At a charge of 0, DD-RSH-CAM leaves a force of 0.8 eV/Å, net of any in the perfect cell, on an atom of a localised state that misses being stable by 0.36 eV, so that state might gain up to some tenths of an eV by relaxing.", "At a charge of −1 the extra electrons spread widely from each of the search's usual starting structures that settled in PBEsol, whose conduction band lies too low. So three distorted starting structures were relaxed again at a k-point where that band lies 0.18 eV higher. None gave a settled structure with those electrons localised in the gap. A DX centre isn't ruled out."]}, "run_times": {"this_property": ["Our DFT code, r²SCAN DFPT permittivity and Born charges with their ground state (8 atoms, 245 k-points, further k-points of its own for the field's response): 35 s on 16 vCPUs (AMD EPYC).", "Our DFT code, RPA@r²SCAN dielectric matrix at one q-point with its ground state (8 atoms, 4 k-points, 649 empty bands, 150 eV screening cutoff): 12 s on 16 vCPUs (AMD EPYC).", "Our DFT code, DD-RSH-CAM single point (8 atoms, 5×5×5 k-mesh): 51 s on 16 vCPUs (AMD EPYC).", "Our DFT code, DD-RSH-CAM's screened stand-in single point with band energies (8 atoms, 5×5×5 k-mesh, bands at 1 k-point): 70 s on 16 vCPUs (AMD EPYC).", "Our DFT code, r²SCAN single point (8 atoms, 75 k-points): 4 s on 4 vCPUs (AMD EPYC 9R45).", "Our DFT code, HSE06 single point with band energies (8 atoms, 5×5×5 k-mesh, bands at 1 k-point): 59 s on 16 vCPUs (AMD EPYC).", "Our DFT code, r²SCAN single point with band energies (8 atoms, 147 k-points, bands at 4 k-points): 10 s on 4 vCPUs (AMD EPYC).", "Our DFT code, r²SCAN DFPT permittivity and Born charges with their ground state (8 atoms, 75 k-points): 13 min on 4 vCPUs (Intel Xeon Platinum 8488C).", "Our DFT code, r²SCAN DFPT Γ-point phonons with their ground state (8 atoms, 75 k-points): 22 min on 4 vCPUs (Intel Xeon 6975P-C).", "pydefect, finite-size charge corrections, 10 runs: 2 s each on 4 vCPUs, summing to 20 s.", "Its runs, timed or not, include those on the perfect crystal, and the semilocal search for the defect's structures."]}}